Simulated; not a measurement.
{"formula": "Lu2Au2Sn", "space_group": "P4_2/mnm", "property": "band gap", "method": {"name": "HSE06, without phonons or spin–orbit coupling", "program": "dft", "known_error": "In our tests HSE06 closed several narrow gaps, of up to 0.3 eV, and an optical one of 0.75 eV. A zero can also be false where the real crystal has a lower symmetry."}, "caution": "The crystal's structure or ground state is in some doubt; see the notes after the results.", "values": {"band_gap_eV": 0.0, "band_gap_with_spin_orbit_eV": null}, "structure": {"cell": {"a": 7.76, "c": 7.316}, "sites": [["Lu", "4f", 0.1538, 0.1538, 0], ["Lu", "4g", 0.3154, 0.6846, 0], ["Au", "8j", 0.3712, 0.3712, 0.2182], ["Sn", "4d", 0, 0.5, 0.25]], "relaxed_in": "r²SCAN", "starting_structure": "a calculated one from the Open Quantum Materials Database"}, "ground_state": {"method": "r²SCAN", "program": "dft", "energy_above_hull_meV_per_atom": 38, "band_gap_eV": 0.0, "band_gap_with_spin_orbit_eV": 0.0, "magnetic_order": "none"}, "notes_on_the_results": {"notes": ["HSE06 with spin–orbit coupling wasn't run, since so plain a metal would have no gap with it either.", "The remaining notes are on the crystal's structure and ground state.", "Learned potentials relaxed some other structures of this formula and put them higher, and DFT didn't calculate them, so one may still be lower."]}, "run_times": {"this_property": ["HSE06 single point with band energies (20 atoms, 36 k-points, bands at 8 k-points): 55 s on 32 vCPUs (Intel Xeon)."]}}